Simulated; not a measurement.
{"conductor": "Ta2N (anti-CdI2 type)", "space_group": "P-3m1 (164)", "shape": "a free-standing wire along [0001]", "atoms_in_the_bare_cut's_repeat": "Ta8N4", "nominal_diameter_nm_at_r²SCAN's_lattice": 0.65, "series": ["The wires of Ta2N (anti-CdI2 type) along [0001]"], "about": "The ballistic conductance counts the channels that are open along the current, with the atoms at rest. It's the most that this perfect periodic structure could pass, with ideal contacts, and isn't a resistivity: a real line conducts far less once it's longer than a mean free path, and roughness can scatter its surface's states most.", "method": "Plane-wave PAW DFT in VASP, in r²SCAN, PBEsol, RPBE and PBEsol+SOC, at 450 eV, with the datasets N and Ta_pv, about 11 Å of vacuum and no dipole correction. The structure is r²SCAN's, and in PBEsol and RPBE it's scaled evenly to that method's own bulk volume, without being relaxed again. PBEsol+SOC adds spin–orbit coupling to PBEsol's converged potential from a run with no spin, without further self-consistency. The self-consistent run, which gives the work function, has a Gaussian smearing of 0.06 eV, and k-points that span 60 Å or more. In its fixed potential we took the bands and their slopes at 52 k-points in r²SCAN, on a mesh that is 4 times as fine near the Fermi level. Our own script then continued each level linearly across its cell of that mesh, found the chemical potential at 300 K, and averaged the number of open channels over the electrons' energies. The bulk's values are calculated likewise, along the same direction. The nominal diameter and cross-section are those of a cylinder that holds the conductor's atoms at the bulk's mean volume for an atom. The excess energy is at 0 K, over as much of the bulk crystal as its atoms make. 1 fΩ m² is 10⁻¹⁵ Ω m², and one quantum is 77.5 µS.", "structure_found_by": "Of the round cuts of about this diameter through the crystal, we took the one that breaks the fewest bonds for its girth and keeps near the formula, by a count of bonds and not by DFT. It keeps r²SCAN's bulk lattice along its axis, in the shortest repeat. PBEsol relaxed all its atoms, both as cut and from a shaken start with no symmetry. The shaken one ended no lower, to within 5 meV, so r²SCAN then relaxed the other. Longer repeats and other packings weren't searched, so it needn't be the lowest form, and a real wire might reconstruct or break up. r²SCAN's relaxation has 0.1 eV of smearing, and k-points that span 80 Å or more. With those it also tried a start with parallel moments and one with mixed signs. The cell is 0.073 eV lower with moments, so it was relaxed again with them. r²SCAN's final run at that structure had a largest moment of 0.17 μB and a conductance along [0001] of 0.437 per fΩ m². It started from the relaxation's moments on the atoms, which needn't restart the relaxation's state. Another start ended 44 meV lower, with a largest moment of 0.21 μB and a conductance along [0001] of 0.142 per fΩ m². We then relaxed it once more, from that other start, with the final run's settings, and with each stage taking the last one's density. It then lay 62 meV below the first of those two states. The results are all at this last structure, where the other methods start from its moments, and take a start from larger ones only if it ends over 3 meV lower. Another magnetic order may be lower still.", "tests": "Our sums gave free electrons' exact conductance within 1% in one, two and three dimensions, but they can miscount at a node or a small gap, usually upwards, unless the mesh there is very fine. Several metals' bulk conductances are within about 1% of those that a second code, our DFT code, gave by another method, and CoSi's and CuAl2's within 3%. A finer mesh moved most tested bulks' by at most about 1%. In six wires, of Cu, Ru, Mo, NiAl, CoSi and NbAs, a cutoff of 600 eV, 5 Å more vacuum or denser k-points in the self-consistent run moved r²SCAN's conductance by at most 1.3%, its excess energy by 0.2% and its work function by 0.09 eV (2%). Two other settings matter more. ", "lab_check": "The conductance hasn't been checked against measurements. The work functions missed our check, on 24 clean faces of ten elements, in films of 1.5 nm or more, against Derry, Kern and Worth's recommended values (as arXiv:1902.07811 quotes them). On average r²SCAN's were 0.28 eV (5.9%) off, PBEsol's 0.20 eV (4.2%) and RPBE's 0.41 eV (8.7%), mostly too low, where our mark was 5%. Their changes between faces were 38 to 43% off, against a mark of 35%, though about 89% had the right sign.", "doubts": ["Some of these results are doubtful; see the notes after them."], "results": {"r²SCAN": {"ballistic_conductance_along": {"[0001]": {"in_quanta_of_2e2_over_h": 0.706, "per_area_of_the_cross_section_per_fOhm_m2": 0.167, "the_bulk's_per_fOhm_m2": 0.924, "over_the_bulk's": 0.181, "quanta_with_the_chemical_potential_shifted_by_eV": {"-0.2": 1.52, "-0.1": 1.21, "+0.1": 1.27, "+0.2": 2.17}, "percent_in_the_up_spin": 99, "conductivity_over_the_bulk's_if_all_states_had_one_lifetime": 0.0456}}, "density_of_states_at_the_chemical_potential_per_eV_and_atom_of_the_conductor": 0.246, "the_bulk's_density_of_states": 0.38, "work_function_eV": 3.74, "excess_energy_eV_per_atom": 1.526, "excess_energy_per_nominal_surface_J_m2": 2.95, "moments_in_the_atoms'_spheres_muB": {"least": 0.0, "most": 0.21, "sum": 0.88}}, "PBEsol": {"lengths_scaled_by": 0.9957, "ballistic_conductance_along": {"[0001]": {"in_quanta_of_2e2_over_h": 1.48, "per_area_of_the_cross_section_per_fOhm_m2": 0.352, "the_bulk's_per_fOhm_m2": 0.911, "over_the_bulk's": 0.386, "quanta_with_the_chemical_potential_shifted_by_eV": {"-0.2": 1.34, "-0.1": 1.05, "+0.1": 1.3, "+0.2": 2.41}, "percent_in_the_up_spin": 65, "conductivity_over_the_bulk's_if_all_states_had_one_lifetime": 0.0575}}, "density_of_states_at_the_chemical_potential_per_eV_and_atom_of_the_conductor": 0.949, "the_bulk's_density_of_states": 0.377, "work_function_eV": 3.61, "excess_energy_eV_per_atom": 1.612, "excess_energy_per_nominal_surface_J_m2": 3.15, "moments_in_the_atoms'_spheres_muB": {"least": -0.01, "most": 0.08, "sum": 0.17}}, "RPBE": {"lengths_scaled_by": 1.009, "ballistic_conductance_along": {"[0001]": {"in_quanta_of_2e2_over_h": 1.68, "per_area_of_the_cross_section_per_fOhm_m2": 0.39, "the_bulk's_per_fOhm_m2": 0.893, "over_the_bulk's": 0.437, "quanta_with_the_chemical_potential_shifted_by_eV": {"-0.2": 1.4, "-0.1": 1.12, "+0.1": 1.48, "+0.2": 2.34}, "percent_in_the_up_spin": 70, "conductivity_over_the_bulk's_if_all_states_had_one_lifetime": 0.0751}}, "density_of_states_at_the_chemical_potential_per_eV_and_atom_of_the_conductor": 0.873, "the_bulk's_density_of_states": 0.4, "work_function_eV": 3.51, "excess_energy_eV_per_atom": 1.334, "excess_energy_per_nominal_surface_J_m2": 2.54, "moments_in_the_atoms'_spheres_muB": {"least": -0.03, "most": 0.12, "sum": 0.24}, "another_state_of_the_spins": {"from": "larger starting moments", "moments_muB": {"least": 0.0, "most": 0.18, "sum": 0.72}}}, "PBEsol+SOC": {"lengths_scaled_by": 0.9957, "ballistic_conductance_along": {"[0001]": {"in_quanta_of_2e2_over_h": 1.34, "per_area_of_the_cross_section_per_fOhm_m2": 0.319, "the_bulk's_per_fOhm_m2": 0.859, "over_the_bulk's": 0.371, "quanta_with_the_chemical_potential_shifted_by_eV": {"-0.2": 1.24, "-0.1": 1.02, "+0.1": 1.31, "+0.2": 2.01}, "conductivity_over_the_bulk's_if_all_states_had_one_lifetime": 0.0505}}, "density_of_states_at_the_chemical_potential_per_eV_and_atom_of_the_conductor": 1.03, "the_bulk's_density_of_states": 0.367}}, "agreement_on_the_conductance_per_area": {"[0001]": {"range_across_methods_as_percent_of_their_mean": 73, "it_is": "below the bulk's in every method"}}, "inside_the_wire": {"about": "In r²SCAN. The shares of the conductance along [0001] weigh each state by its projections on the atoms' spheres, which favour d orbitals.", "a_bond_joins_atoms_of_the_ideal_cut_within_A": 2.61, "percent_of_the_bulk's_bonds_lost": 33, "mean_change_in_a_bond's_length_percent": -4.3, "widest_distance_across_between_nuclei_A": 5.0, "percent_of_atoms_that_lost_a_bond": 75, "percent_of_the_conductance_on_those": 78}, "structure_in_r²SCAN": {"repeat_A": [[4.8955, 0.0, 0.0]], "currents'_directions": {"[0001]": [1.0, 0.0, 0.0]}, "atoms_A": [["N", 0.0, 4.617, 6.206], ["Ta", 3.599, 4.735, 7.996], ["Ta", 1.297, 3.009, 6.999], ["Ta", 1.209, 6.049, 7.064], ["Ta", 3.688, 3.159, 5.394], ["Ta", 3.511, 6.002, 5.402], ["Ta", 1.385, 4.622, 4.604], ["N", 0.0, 3.108, 8.818], ["N", 0.229, 5.945, 8.861], ["N", -0.229, 1.655, 6.383], ["Ta", 1.231, 4.477, 9.512], ["Ta", 3.664, 1.824, 7.979]], "their_moments_muB": [0.0, 0.04, 0.04, 0.21, 0.21, 0.01, 0.01, 0.0, 0.0, 0.0, 0.18, 0.18]}, "notes_on_the_results": {"doubts": ["It has moments in r²SCAN, unlike the bulk in these runs. r²SCAN tends to overestimate a metal's moments, so they may be too large or spurious.", "In r²SCAN two starts ended in different states of the spins, and this is the lowest that we found.", "PBEsol's state has some spin, which PBEsol+SOC leaves out, so their difference needn't have the size, or even the sign, of spin–orbit coupling's own effect.", "In r²SCAN the conductance changes by over half within 0.1 eV of the chemical potential, so a small error in the levels would move it much.", "In RPBE two starts ended in different states of the spins. "]}, "run_times": ["r²SCAN relaxation of a bulk crystal, in VASP, 2 runs (3 atoms): 51 to 266 s each on 16 vCPUs (AMD EPYC).", "r²SCAN bands of a bulk crystal, in VASP (3 atoms): 279 s on 32 vCPUs (Intel Xeon).", "PBEsol relaxation of a bulk crystal, in VASP, 2 runs (3 atoms): 14 to 103 s each on 16 vCPUs (AMD EPYC).", "PBEsol bands of a bulk crystal, in VASP (3 atoms): 78 s on 32 vCPUs (AMD EPYC).", "RPBE relaxation of a bulk crystal, in VASP, 2 runs (3 atoms): 65 to 81 s each on 16 vCPUs (AMD EPYC).", "RPBE bands of a bulk crystal, in VASP (3 atoms): 139 s on 32 vCPUs (AMD EPYC).", "PBEsol bands with spin–orbit coupling of a bulk crystal, in VASP (3 atoms): 361 s on 32 vCPUs (Intel Xeon).", "PBEsol relaxation of a wire, in VASP, 2 runs (12 atoms): 127 to 173 s each on 32 vCPUs (Intel Xeon).", "r²SCAN relaxation of a wire, in VASP, 2 runs (12 atoms): 449 to 842 s each on 32 vCPUs (AMD EPYC, Intel Xeon).", "r²SCAN single point of a wire, in VASP, 5 runs (12 atoms): 265 to 1,258 s each on 32 vCPUs (AMD EPYC, Intel Xeon).", "r²SCAN bands of a wire, in VASP, 2 runs (12 atoms): 1,992 to 2,349 s each on 32 vCPUs (Intel Xeon).", "r²SCAN single point of a bulk crystal, in VASP (3 atoms): 77 s on 16 vCPUs (AMD EPYC).", "PBEsol bands of a wire, in VASP, 2 runs (12 atoms): 478 to 620 s each on 32 vCPUs (Intel Xeon).", "PBEsol single point of a wire, in VASP, 2 runs (12 atoms): 96 to 175 s each on 32 vCPUs (AMD EPYC, Intel Xeon).", "PBEsol single point of a bulk crystal, in VASP (3 atoms): 42 s on 16 vCPUs (AMD EPYC).", "RPBE bands of a wire, in VASP, 2 runs (12 atoms): 468 to 485 s each on 32 vCPUs (AMD EPYC, Intel Xeon).", "RPBE single point of a wire, in VASP, 2 runs (12 atoms): 157 to 467 s each on 32 vCPUs (AMD EPYC, Intel Xeon).", "RPBE single point of a bulk crystal, in VASP (3 atoms): 55 s on 16 vCPUs (AMD EPYC).", "PBEsol bands with spin–orbit coupling of a wire, in VASP, 2 runs (12 atoms): 754 to 963 s each on 32 vCPUs (AMD EPYC).", "r²SCAN relaxation and then bands of a wire, in VASP (12 atoms): 2,265 s on 32 vCPUs (Intel Xeon)."]}